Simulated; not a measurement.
{"formula": "BaSrInSn", "space_group": "Amm2", "property": "orbital make-up of the electronic states", "method": {"name": "r²SCAN, with Löwdin's projections of the states", "program": "our DFT code", "known_error": "In our tests on 61 crystals, our DFT code and VASP agreed within 0.05 eV on a centre and 1 point on a share nine times in ten, but another choice of orbitals often changes a share by 10 to 60% of itself, and typically moves a centre by 0.1 eV, or by 0.3 for an early metal's d and 0.7 for a metal's p."}, "notes": ["Our DFT code projects the states on free atoms' orbitals, made orthogonal by Löwdin's method, and our own script averages over energy, so counts and shares are approximate.", "A shell's centre is the mean energy of the middle 80% of its filled states, over all its element's atoms, and its marks are the means around their 10% and 90% points. Its count includes its share of the bonds, so a formally empty shell has one too.", "Energies are from the Fermi level, and states are counted down to −17 eV. A shell may have gaps between its marks, so its centre is a mean and needn't be a level. Weight in a distant band can pull a mark far out, and the centre too.", "Densities of states are of both spins, and are converged to about 5%, except beside narrow peaks and in dips. Those at the Fermi level are averaged over about 0.1 eV, so beside a steep edge they take in its tail.", "The rest of the states lies in shells that aren't named, such as most elements' outer s, or in no orbital, as between the atoms. Most metals' empty p shells aren't projected on, so their neighbours' counts and shares take in part of that weight.", "The empty d shells of Ba and Sr are projected on for the shares, and not for the counts.", "The d shells of Ba and Sr are wide enough to take in part of the neighbours' states, so their weight at the Fermi level can be too high.", "These states are calculated without spin–orbit coupling, which would split Ba 5p, In 5p and Sn 5p."], "values": {"filled_shells": {"Ba 5p": {"electrons_per_atom": 6.0, "centre_eV": -13.92, "lower_mark_eV": -14.1, "upper_mark_eV": -13.8}, "In 5s": {"electrons_per_atom": 1.5, "centre_eV": -5.06, "lower_mark_eV": -7.6, "upper_mark_eV": -2.7}, "In 5p": {"electrons_per_atom": 2.8, "centre_eV": -1.38, "lower_mark_eV": -5.8, "upper_mark_eV": -0.2}, "Sn 5s": {"electrons_per_atom": 1.6, "centre_eV": -6.8, "lower_mark_eV": -7.8, "upper_mark_eV": -3.9}, "Sn 5p": {"electrons_per_atom": 3.7, "centre_eV": -1.4, "lower_mark_eV": -4.0, "upper_mark_eV": -0.5}}, "states_at_the_fermi_level_per_eV_per_atom": 0.42, "mean_states_per_eV_per_atom_in_ranges_from_the_fermi_level": {"−1.5 to 0 eV": 0.8, "−0.3 to 0 eV": 0.55, "0 to 0.3 eV": 0.36, "0 to 1.5 eV": 0.56}, "shares_at_the_fermi_level_percent": {"In 5p": 39, "Ba 5d": 28, "Sr 4d": 18, "Sn 5p": 10, "In 5s": 1, "the rest": 4}, "states_at_the_fermi_level_per_eV_per_atom_of_its_element": {"Ba 5d": 0.47, "Sr 4d": 0.3, "In 5s": 0.014, "In 5p": 0.66, "Sn 5s": 0.001, "Sn 5p": 0.18}}, "structure": {"cell": {"a": 4.743, "b": 5.057, "c": 12.803}, "sites": [["Ba", "2a", 0, 0, 0], ["Sr", "2b", 0.5, 0, 0.2776], ["In", "2b", 0.5, 0, 0.5762], ["Sn", "2a", 0, 0, 0.7171]], "relaxed_in": "r²SCAN", "starting_structure": "a calculated one from the Alexandria database"}, "ground_state": {"method": "r²SCAN", "program": "our DFT code", "energy_above_hull_meV_per_atom": 33, "magnetic_order": "none"}, "notes_on_the_results": {"notes": ["Within 1.5 eV of the Fermi level the density of states, per eV and atom and averaged over about 0.1 eV, is highest (1.21) at −0.60 eV. It stays above half of that from −1.18 to −0.23 eV. Within 1.5 eV of the Fermi level it is lowest (0.32) at +0.25 eV."]}, "run_times": {"this_property": ["Our DFT code, r²SCAN single point with density of states, 2 runs (4 atoms, 8×8×8 k-mesh, 14×14×14 k-mesh for the density of states): 28 to 32 s each on 16 vCPUs (AMD EPYC).", "Of these, the runs added for the analysis of the shells (methods run: r²SCAN) used 8.5 vCPU-minutes.", "Of these, the runs added for the analysis of the Fermi level (methods run: r²SCAN) used 7.5 vCPU-minutes.", "A calculation may also rest on runs that weren't added for it."]}}